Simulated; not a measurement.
{"formula": "Cu2MgSiS4", "space_group": "Pmn2_1", "property": "shifts of the vibrations at Γ with pressure", "method": {"name": "harmonic modes at Γ, from force constants by perturbation theory in r²SCAN, in cells with 2% less and more volume, with the shape and atoms relaxed", "program": "The DFT code, with our own scripts for the modes and their slopes", "known_error": "In our tests on 14 insulators without moments, half of 62 measured slopes, all under 10 cm⁻¹ per GPa, were met within 0.4, and nine in ten within 1.1."}, "notes": ["A Grüneisen parameter is −d ln ν/d ln V, and a slope is that times the frequency over the bulk modulus, both at zero pressure and 0 K.", "In our tests, two codes' Grüneisen parameters differed by up to 0.15 for lines above 170 cm⁻¹, and mostly by up to 0.4 for those from 90 to 150, and none under 90 was compared. For a line near 90 cm⁻¹ that pressure softens fast, they were −5.9 and −4.4.", "Polar modes are taken at their transverse frequencies.", "The remaining notes are on the crystal's structure and ground state.", "r²SCAN puts Cu's and Ag's filled d levels too high, so such a compound's gap is typically 0.6 to 1.1 eV too narrow, and can close."], "values": {"highest_mode_slope_cm-1_per_GPa": 6.8, "highest_mode_gruneisen_parameter": 1.06, "least_gruneisen_parameter_of_modes_from_50_cm-1": -0.8, "modes": [{"frequency_cm-1": 62, "symmetry": "A2", "allowed_in": "Raman", "gruneisen_parameter": -0.8, "slope_cm-1_per_GPa": -0.6, "kinetic_energy_and_motion": "Cu 78%, S 22%"}, {"frequency_cm-1": 78, "symmetry": "A1", "allowed_in": "Raman and infrared", "gruneisen_parameter": -0.1, "slope_cm-1_per_GPa": -0.1, "kinetic_energy_and_motion": "Cu 71%, S 21%"}, {"frequency_cm-1": 82, "symmetry": "A2", "allowed_in": "Raman", "gruneisen_parameter": -0.8, "slope_cm-1_per_GPa": -0.8, "kinetic_energy_and_motion": "Cu 42%, S 36%, Mg 16%"}, {"frequency_cm-1": 84, "symmetry": "B1", "allowed_in": "Raman and infrared", "gruneisen_parameter": 1.1, "slope_cm-1_per_GPa": 1.1, "kinetic_energy_and_motion": "Cu 87%"}, {"frequency_cm-1": 87, "symmetry": "A2", "allowed_in": "Raman", "gruneisen_parameter": 0.4, "slope_cm-1_per_GPa": 0.5, "kinetic_energy_and_motion": "Cu 71%, S 19%"}, {"frequency_cm-1": 91, "symmetry": "B1", "allowed_in": "Raman and infrared", "gruneisen_parameter": -0.7, "slope_cm-1_per_GPa": -0.8, "kinetic_energy_and_motion": "Cu 45%, S 30%, Mg 20%"}, {"frequency_cm-1": 99, "symmetry": "B2", "allowed_in": "Raman and infrared", "gruneisen_parameter": 0.9, "slope_cm-1_per_GPa": 1.1, "kinetic_energy_and_motion": "Cu 69%, S 20%"}, {"frequency_cm-1": 103, "symmetry": "A1", "allowed_in": "Raman and infrared", "gruneisen_parameter": 0.8, "slope_cm-1_per_GPa": 1.0, "kinetic_energy_and_motion": "Cu 67%, S 20%"}, {"frequency_cm-1": 106, "symmetry": "B2", "allowed_in": "Raman and infrared", "gruneisen_parameter": 0.9, "slope_cm-1_per_GPa": 1.1, "kinetic_energy_and_motion": "Cu 72%, S 18%"}, {"frequency_cm-1": 107, "symmetry": "A2", "allowed_in": "Raman", "gruneisen_parameter": 1.1, "slope_cm-1_per_GPa": 1.4, "kinetic_energy_and_motion": "Cu 66%, S 19%"}, {"frequency_cm-1": 118, "symmetry": "B1", "allowed_in": "Raman and infrared", "gruneisen_parameter": 1.6, "slope_cm-1_per_GPa": 2.3, "kinetic_energy_and_motion": "Cu 82%"}, {"frequency_cm-1": 133, "symmetry": "A1", "allowed_in": "Raman and infrared", "gruneisen_parameter": 0.9, "slope_cm-1_per_GPa": 1.5, "kinetic_energy_and_motion": "Cu 38%, S 29%, Mg 25%"}, {"frequency_cm-1": 140, "symmetry": "B2", "allowed_in": "Raman and infrared", "gruneisen_parameter": 0.8, "slope_cm-1_per_GPa": 1.4, "kinetic_energy_and_motion": "S 36%, Mg 32%, Cu 27%"}, {"frequency_cm-1": 149, "symmetry": "A1", "allowed_in": "Raman and infrared", "gruneisen_parameter": 0.9, "slope_cm-1_per_GPa": 1.7, "kinetic_energy_and_motion": "Mg 33%, S 31%, Cu 28%"}, {"frequency_cm-1": 152, "symmetry": "B2", "allowed_in": "Raman and infrared", "gruneisen_parameter": 1.7, "slope_cm-1_per_GPa": 3.3, "kinetic_energy_and_motion": "Cu 48%, S 26%, Mg 19%"}, {"frequency_cm-1": 189, "symmetry": "A1", "allowed_in": "Raman and infrared", "gruneisen_parameter": 2.12, "slope_cm-1_per_GPa": 5.0, "kinetic_energy_and_motion": "S 50%, Cu 27%, Si 22%; stretches Cu–S"}, {"frequency_cm-1": 198, "symmetry": "B2", "allowed_in": "Raman and infrared", "gruneisen_parameter": 1.34, "slope_cm-1_per_GPa": 3.3, "kinetic_energy_and_motion": "S 41%, Mg 23%, Cu 19%"}, {"frequency_cm-1": 216, "symmetry": "B1", "allowed_in": "Raman and infrared", "gruneisen_parameter": 1.91, "slope_cm-1_per_GPa": 5.2, "kinetic_energy_and_motion": "S 57%, Cu 22%; stretches Cu–S"}, {"frequency_cm-1": 222, "symmetry": "A2", "allowed_in": "Raman", "gruneisen_parameter": 1.27, "slope_cm-1_per_GPa": 3.5, "kinetic_energy_and_motion": "S 69%, Si 19%"}, {"frequency_cm-1": 224, "symmetry": "A1", "allowed_in": "Raman and infrared", "gruneisen_parameter": 1.33, "slope_cm-1_per_GPa": 3.7, "kinetic_energy_and_motion": "S 42%, Mg 25%, Cu 17%; stretches Cu–S"}, {"frequency_cm-1": 231, "symmetry": "B2", "allowed_in": "Raman and infrared", "gruneisen_parameter": 1.39, "slope_cm-1_per_GPa": 4.0, "kinetic_energy_and_motion": "S 52%, Si 20%, Cu 17%; stretches Cu–S"}, {"frequency_cm-1": 240, "symmetry": "A2", "allowed_in": "Raman", "gruneisen_parameter": 2.57, "slope_cm-1_per_GPa": 7.7, "kinetic_energy_and_motion": "S 78%, Cu 20%; stretches Cu–S"}, {"frequency_cm-1": 266, "symmetry": "B2", "allowed_in": "Raman and infrared", "gruneisen_parameter": 1.42, "slope_cm-1_per_GPa": 4.7, "kinetic_energy_and_motion": "S 87%"}, {"frequency_cm-1": 269, "symmetry": "A1", "allowed_in": "Raman and infrared", "gruneisen_parameter": 1.47, "slope_cm-1_per_GPa": 5.0, "kinetic_energy_and_motion": "S 91%"}, {"frequency_cm-1": 273, "symmetry": "B1", "allowed_in": "Raman and infrared", "gruneisen_parameter": 1.76, "slope_cm-1_per_GPa": 6.0, "kinetic_energy_and_motion": "S 88%; stretches Cu–S"}, {"frequency_cm-1": 278, "symmetry": "B1", "allowed_in": "Raman and infrared", "gruneisen_parameter": 1.6, "slope_cm-1_per_GPa": 5.6, "kinetic_energy_and_motion": "S 90%; stretches Cu–S"}, {"frequency_cm-1": 285, "symmetry": "A2", "allowed_in": "Raman", "gruneisen_parameter": 1.97, "slope_cm-1_per_GPa": 7.0, "kinetic_energy_and_motion": "S 86%; stretches Cu–S"}, {"frequency_cm-1": 295, "symmetry": "A1", "allowed_in": "Raman and infrared", "gruneisen_parameter": 1.34, "slope_cm-1_per_GPa": 4.9, "kinetic_energy_and_motion": "S 85%; stretches Cu–S"}, {"frequency_cm-1": 305, "symmetry": "B1", "allowed_in": "Raman and infrared", "gruneisen_parameter": 1.71, "slope_cm-1_per_GPa": 6.5, "kinetic_energy_and_motion": "S 84%; stretches Cu–S"}, {"frequency_cm-1": 306, "symmetry": "A2", "allowed_in": "Raman", "gruneisen_parameter": 1.46, "slope_cm-1_per_GPa": 5.6, "kinetic_energy_and_motion": "S 87%; stretches Cu–S"}, {"frequency_cm-1": 310, "symmetry": "B2", "allowed_in": "Raman and infrared", "gruneisen_parameter": 1.29, "slope_cm-1_per_GPa": 5.0, "kinetic_energy_and_motion": "S 93%; stretches Cu–S"}, {"frequency_cm-1": 323, "symmetry": "B1", "allowed_in": "Raman and infrared", "gruneisen_parameter": 2.1, "slope_cm-1_per_GPa": 8.5, "kinetic_energy_and_motion": "Mg 53%, S 47%"}, {"frequency_cm-1": 324, "symmetry": "A2", "allowed_in": "Raman", "gruneisen_parameter": 2.08, "slope_cm-1_per_GPa": 8.4, "kinetic_energy_and_motion": "Mg 54%, S 45%"}, {"frequency_cm-1": 339, "symmetry": "B2", "allowed_in": "Raman and infrared", "gruneisen_parameter": 1.61, "slope_cm-1_per_GPa": 6.8, "kinetic_energy_and_motion": "S 61%, Mg 38%"}, {"frequency_cm-1": 349, "symmetry": "A1", "allowed_in": "Raman and infrared", "gruneisen_parameter": 1.55, "slope_cm-1_per_GPa": 6.8, "kinetic_energy_and_motion": "S 62%, Mg 36%"}, {"frequency_cm-1": 354, "symmetry": "A1", "allowed_in": "Raman and infrared", "gruneisen_parameter": 1.49, "slope_cm-1_per_GPa": 6.6, "kinetic_energy_and_motion": "S 50%, Mg 48%"}, {"frequency_cm-1": 354, "symmetry": "B2", "allowed_in": "Raman and infrared", "gruneisen_parameter": 1.4, "slope_cm-1_per_GPa": 6.2, "kinetic_energy_and_motion": "S 61%, Mg 37%"}, {"frequency_cm-1": 387, "symmetry": "A1", "allowed_in": "Raman and infrared", "gruneisen_parameter": 1.08, "slope_cm-1_per_GPa": 5.2, "kinetic_energy_and_motion": "S 100%"}, {"frequency_cm-1": 392, "symmetry": "B2", "allowed_in": "Raman and infrared", "gruneisen_parameter": 1.21, "slope_cm-1_per_GPa": 6.0, "kinetic_energy_and_motion": "S 88%"}, {"frequency_cm-1": 493, "symmetry": "B1", "allowed_in": "Raman and infrared", "gruneisen_parameter": 1.1, "slope_cm-1_per_GPa": 6.8, "kinetic_energy_and_motion": "Si 60%, S 40%; stretches Si–S"}, {"frequency_cm-1": 496, "symmetry": "A1", "allowed_in": "Raman and infrared", "gruneisen_parameter": 1.12, "slope_cm-1_per_GPa": 7.0, "kinetic_energy_and_motion": "Si 59%, S 41%; stretches Si–S"}, {"frequency_cm-1": 499, "symmetry": "A1", "allowed_in": "Raman and infrared", "gruneisen_parameter": 1.11, "slope_cm-1_per_GPa": 7.0, "kinetic_energy_and_motion": "Si 62%, S 38%; stretches Si–S"}, {"frequency_cm-1": 506, "symmetry": "A2", "allowed_in": "Raman", "gruneisen_parameter": 1.02, "slope_cm-1_per_GPa": 6.5, "kinetic_energy_and_motion": "Si 61%, S 38%; stretches Si–S"}, {"frequency_cm-1": 513, "symmetry": "B2", "allowed_in": "Raman and infrared", "gruneisen_parameter": 1.06, "slope_cm-1_per_GPa": 6.8, "kinetic_energy_and_motion": "Si 63%, S 37%; stretches Si–S"}, {"frequency_cm-1": 515, "symmetry": "B2", "allowed_in": "Raman and infrared", "gruneisen_parameter": 1.06, "slope_cm-1_per_GPa": 6.8, "kinetic_energy_and_motion": "Si 62%, S 38%; stretches Si–S"}], "bulk_modulus_GPa": 80, "percent_change_of_axes_for_1_percent_of_volume": {"a": 0.32, "b": 0.39, "c": 0.3}}, "structure": {"cell": {"a": 7.543, "b": 6.406, "c": 6.17}, "sites": [["Cu", "4b", 0.2479, 0.1766, 0], ["Mg", "2a", 0, 0.3439, 0.4897], ["Si", "2a", 0, 0.678, 0.9919], ["S", "2a", 0, 0.3587, 0.889], ["S", "2a", 0, 0.6953, 0.3389], ["S", "4b", 0.2284, 0.8379, 0.8691]], "relaxed_in": "r²SCAN", "starting_structure": "a measured one from the Crystallography Open Database"}, "ground_state": {"method": "r²SCAN", "program": "dft", "energy_above_hull_meV_per_atom": 2, "magnetic_order": "none"}, "notes_on_the_results": {"notes": ["A separate calculation of its harmonic spectrum, by frozen waves, found no imaginary mode at its own wavevectors."]}, "run_times": {"this_property": ["r²SCAN relaxation in a fixed cell, 6 runs (16 atoms, 150 k-points): from 16 s (2 steps) to 30 s (5 steps) on 16 vCPUs (AMD EPYC), summing to 2.2 min.", "r²SCAN DFPT Γ-point phonons with their ground state, 3 runs (16 atoms, 54 k-points): 41 to 70 s each on 16 vCPUs (AMD EPYC), summing to 2.6 min.", "Together these used 78 vCPU-minutes."]}}